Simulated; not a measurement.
{"formula": "Ba2YF7", "space_group": "C2/c", "property": "spin–orbit splittings at the band edges", "method": {"name": "r²SCAN with spin–orbit coupling", "program": "dft", "known_error": "In our tests on 11 semiconductors with no atom heavier than tellurium, r²SCAN's split-off energies were typically 5% under the measured ones (in Carrier and Wei, arXiv:cond-mat/0403409), while its gaps are usually too narrow, and its spin splittings have had only one test against measurement (Sakano et al., arXiv:1205.3005)."}, "notes": ["The bands, and so the gap, were made self-consistent with spin–orbit coupling, with no atom moved.", "The crystal has an inversion, which with time reversal keeps every level twofold, so no band's spins are split.", "Coordinates of k are in the reciprocal axes of the conventional cell.", "The remaining notes are on the crystal's structure and ground state.", "The gap of a halide in r²SCAN is typically 25 to 35% too narrow, by our tests."], "caution": "The crystal's structure or ground state is in some doubt; see the notes after the results.", "structure": {"cell": {"a": 13.619, "b": 6.728, "c": 8.099, "beta": 125.43}, "sites": [["Ba", "8f", 0.1785, 0.0061, 0.2579], ["Y", "4e", 0, 0.5134, 0.25], ["F", "4e", 0, 0.8635, 0.25], ["F", "8f", 0.0822, 0.3618, 0.0748], ["F", "8f", 0.126, 0.2586, 0.4549], ["F", "8f", 0.1868, 0.3832, 0.8621]], "relaxed_in": "r²SCAN", "starting_structure": "a calculated one from the Materials Project"}, "values": {"r²SCAN_gap_without_the_coupling_eV": 7.9, "r²SCAN_gap_with_the_coupling_eV": 7.9, "valence_top_at": "near k = (1, 0.31, −0.01)", "conduction_bottom_at": "Γ", "valence_spin_splitting_meV": 0, "valence_spin_splitting_coefficient_α_eV_Å": 0, "conduction_spin_splitting_meV": 0, "conduction_spin_splitting_coefficient_α_eV_Å": 0}, "ground_state": {"method": "r²SCAN", "program": "dft", "energy_above_hull_meV_per_atom": 39, "magnetic_order": "none"}, "notes_on_the_results": {"notes": ["Without the coupling, neither edge is a threefold level that lies clear of the other bands, so no split-off energy is given.", "The remaining notes are on the crystal's structure and ground state.", "Another structure of this formula, one from the Materials Project in space group P2_1/c, lies 21 meV per atom below the crystal."]}, "run_times": {"this_property": ["r²SCAN+SOC single point with band energies (20 atoms, 36 k-points, with a search for the band edges over many further k-points): 25 s on 16 vCPUs (AMD EPYC)."]}}